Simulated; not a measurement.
{"formula": "RbCaBiBr6", "space_group": "P312", "property": "orbital make-up of the electronic states", "method": {"name": "r²SCAN+rVV10, with Löwdin's projections of the states", "program": "our DFT code", "known_error": "In our tests on 61 crystals, our DFT code and VASP agreed within 0.05 eV on a centre and 1 point on a share nine times in ten, but another choice of orbitals often changes a share by 10 to 60% of itself, and typically moves a centre by 0.1 eV, or by 0.3 for an early metal's d and 0.7 for a metal's p."}, "notes": ["Our DFT code projects the states on free atoms' orbitals, made orthogonal by Löwdin's method, and our own script averages over energy, so counts and shares are approximate.", "A shell's centre is the mean energy of the middle 80% of its filled states, over all its element's atoms, and its marks are the means around their 10% and 90% points. Its count includes its share of the bonds, so a formally empty shell has one too.", "Energies are from the valence-band top, and states are counted down to −17 eV. A shell may have gaps between its marks, so its centre is a mean and needn't be a level. Weight in a distant band can pull a mark far out, and the centre too.", "The shares of the highest filled and the lowest empty state are means over any states that are degenerate with them. Those within 0.3 eV can differ, since a flatter band nearby can outweigh that state.", "The rest of the states lies in shells that aren't named, such as most elements' outer s, or in no orbital, as between the atoms. Most metals' empty p shells aren't projected on, so their neighbours' counts and shares take in part of that weight.", "The empty d shell of Ca is projected on for the shares, and not for the counts.", "The d shell of Ca is wide enough to take in part of the neighbours' states, so its weight in the filled states can be too high.", "These states are calculated without spin–orbit coupling, which would split Bi 6p, Br 4p and Rb 4p.", "The remaining notes are on the crystal's structure and ground state.", "Without spin–orbit coupling, the gap in r²SCAN+rVV10 of a compound of Pb, Bi or Po can be far wider than the real one, as it is in PbTe and Bi₂Te₃.", "With spin–orbit coupling a gap in r²SCAN+rVV10 is usually too narrow, so it needn't be nearer the real one than the gap without."], "values": {"filled_shells": {"Rb 4p": {"electrons_per_atom": 6.0, "centre_eV": -9.06, "lower_mark_eV": -9.1, "upper_mark_eV": -9.0}, "Bi 6s": {"electrons_per_atom": 2.0, "centre_eV": -9.1, "lower_mark_eV": -12.4, "upper_mark_eV": -2.5}, "Bi 6p": {"electrons_per_atom": 2.0, "centre_eV": null, "lower_mark_eV": null, "upper_mark_eV": -2.6}, "Br 4p": {"electrons_per_atom": 5.6, "centre_eV": -1.2, "lower_mark_eV": -2.7, "upper_mark_eV": -0.4}}, "shares_within_0.3_eV_of_the_valence_band_top_percent": {"Br 4p": 86, "Bi 6s": 12, "Ca 3d": 1, "the rest": 1}, "shares_within_0.3_eV_of_the_conduction_band_bottom_percent": {"Bi 6p": 61, "Br 4p": 25, "Ca 3d": 2, "the rest": 12}, "shares_of_the_highest_filled_state_percent": {"Br 4p": 87, "Bi 6s": 12, "Ca 3d": 1}, "shares_of_the_lowest_empty_state_percent": {"Bi 6p": 62, "Br 4p": 24, "Ca 3d": 2, "the rest": 12}}, "structure": {"cell": {"a": 7.457, "c": 7.11}, "sites": [["Rb", "1a", 0, 0, 0], ["Ca", "1d", "1/3", "2/3", 0.5], ["Bi", "1f", "2/3", "1/3", 0.5], ["Br", "6l", 0.3758, 0.0017, 0.7344]], "relaxed_in": "r²SCAN+rVV10", "starting_structure": "a calculated one from the Alexandria database"}, "ground_state": {"method": "r²SCAN+rVV10", "program": "our DFT code", "energy_above_hull_meV_per_atom": 17, "magnetic_order": "none"}, "notes_on_the_results": {"notes": ["Part of Bi 6p lies far down, among the s bands, which pull its lower mark down to −12.2 eV, and can pull its centre too, which comes out at −3.63 eV, so neither is given as a value.", "The highest energy at which Rb 4p holds most of the states is −8.94 eV, and the next band begins 5.90 eV above that."]}, "run_times": {"this_property": ["Our DFT code, r²SCAN+rVV10 single point with density of states, 2 runs (9 atoms, 4×4×4 k-mesh, 648-point k-mesh for the density of states): 30 to 31 s each on 16 vCPUs (Intel Xeon).", "Of these, the runs added for the analysis of the shells (methods run: r²SCAN+rVV10) used 8.3 vCPU-minutes.", "Of these, the runs added for the analysis of the band edges (methods run: r²SCAN+rVV10) used 8.0 vCPU-minutes.", "A calculation may also rest on runs that weren't added for it."]}}